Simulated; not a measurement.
{"formula": "Ca5Pd2Au", "space_group": "I4/mcm", "property": "surface energy and work function", "of": {"face": "(1 0 1)", "termination": "half a plane of Ca, with Ca at 0.20 Å and Pd at 0.85 Å beneath it as cut"}, "method": {"name": "r²SCAN on a slab", "program": "dft", "known_error": "In our r²SCAN tests, work functions were 0.2 eV too low on average and up to 0.7 (37 faces of 16 crystals), and five elements' mean surface energies within 21% of measurement; compounds' are untested."}, "notes": ["The surface stress is rough: in our test on one face of a metal, it went from 0.8 to 1.9 N/m with the mesh and the thickness.", "The cut leaves half of one plane on each side, and a face that ends in a whole plane can have very different values.", "The cut breaks 12.7 Ca–Ca (3.50 to 3.70 Å), 9.5 Ca–Pd (3.03 to 3.07 Å), 8.0 Ca–Au (3.26 to 3.62 Å) and 1.6 Pd–Pd (2.73 Å) bonds per nm², for the two new faces together.", "The slab is bare and stoichiometric. A learned potential (PET-OMat) chose its cut and starting positions, from which r²SCAN relaxed it. A reconstruction may have been missed, and no other thickness was tried.", "The values leave out spin–orbit coupling."], "caution": "Some of these results are doubtful; see the notes after them.", "structure": {"cell": {"a": 7.674, "c": 14.467}, "sites": [["Ca", "4c", 0, 0, 0], ["Ca", "16l", 0.1705, 0.6705, 0.1404], ["Pd", "8h", 0.3742, 0.8742, 0], ["Au", "4a", 0, 0, 0.25]], "relaxed_in": "r²SCAN", "starting_structure": "a calculated one from the Alexandria database", "slab": {"atoms": 64, "thickness_A": 13.6, "surface_cell": {"a": 9.04, "b": 14.13, "gamma": 100.3}}}, "values": {"surface_energy_J_per_m2": 0.7, "work_function_eV": 2.72, "tensile_surface_stress_averaged_over_directions_N_per_m": 0.8, "outer_atoms_move_out_from_slab_middle_A": {"Ca": 0.01}}, "ground_state": {"method": "r²SCAN", "program": "dft", "energy_above_hull_meV_per_atom": 0, "magnetic_order": "none"}, "notes_on_the_results": {"notes": ["Relaxing moves Ca atoms by up to 2.2 Å, so the values are of a face that has rearranged, and may no longer end as it was cut.", "Another cut of this face gives 0.7 J/m², as the mean of its two sides."]}, "run_times": {"this_property": ["The learned potential PET-OMat, first guess at the structure, which DFT may not use (16 atoms): 7 s on 4 vCPUs (AMD EPYC).", "The learned potential PET-OMat, screening and relaxations of candidate slabs, 3 runs (at most 112 atoms): from 58 s (1 face) to 4.4 min (13 faces) on 16 vCPUs, summing to 6.6 min.", "r²SCAN relaxation in a fixed cell, 7 runs (cell with vacuum): from 21 s (32 atoms, 25 k-points, 5 steps) to 3.1 min (64 atoms, 12 k-points, 10 steps) on 16 vCPUs, summing to 9.4 min.", "r²SCAN single point, 12 runs: from 32 s (32 atoms, 64 k-points, cell with vacuum) to 2.2 min (32 atoms, 48 k-points, cell with vacuum) on 16 vCPUs, summing to 15 min.", "Together these used 8.2 vCPU-hours.", "These runs were for 7 cuts of its faces together."]}}